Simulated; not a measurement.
{"formula": "Zn2WO4", "space_group": "C2/c", "property": "phonon spectrum", "method": {"name": "harmonic phonons by finite displacements in r²SCAN+U", "program": "The DFT code for the forces and phonopy 4.13 for the interpolation, with our own scripts for the force constants and sums", "known_error": "In our tests of r²SCAN on insulators without moments, the highest optical frequency at Γ, without any longitudinal shift, was typically 1.3% from the measured one (91 crystals) and the entropy at 298 K 1.2% (62), with nine in ten within about 6 and 4%, but one soft polar mode was 30% too low."}, "notes": ["The force constants are from frozen waves at 6 distinct wavevectors, on a superlattice that is at least 9 Å across.", "The LO–TO splitting is from Born charges and ε∞ found by perturbation theory with r²SCAN+U.", "The optical frequencies at Γ are without the shift of the longitudinal modes.", "On a superlattice under 10 Å across the displacements may be off by 5% or more, since it has few of the long waves on which they rest.", "The sums over the modes are given whether or not the crystal survives to each temperature, and leave out anharmonicity and thermal expansion.", "An instability between the calculated wavevectors could be missed, as could a weak one to a uniform strain.", "The Debye temperature is that of a Debye spectrum with the same mean frequency, and can lie far from the usual one, which rests on the sound waves.", "The dispersion's lines are in the reciprocal axes of the conventional cell, and run from Γ up to the wave that doubles the primitive cell. A point with * is interpolated, which is least sure for the lowest branches, and can make a real mode imaginary. At ζ = 0 the longitudinal modes have their shift for that direction. On a superlattice under 10 Å across, a low mode with * can be off by half or more, as one was in our test of HfVGe.", "Wavevectors q are in the reciprocal axes of the conventional cell. After ≡ comes the shortest equivalent one.", "The values leave out spin–orbit coupling.", "The remaining notes are on the crystal's structure and ground state.", "In our tests on oxides, the gap in r²SCAN with a U missed measured ones by 0.5 eV on average, and was about as often too wide as too narrow."], "caution": "The crystal's structure or ground state is in some doubt; see the notes after the results.", "structure": {"cell": {"a": 7.931, "b": 10.896, "c": 4.792, "beta": 115.26}, "sites": [["Zn", "8f", 0.1431, 0.1197, 0.4663], ["W", "4e", 0, 0.6028, 0.25], ["O", "8f", 0.1516, 0.4501, 0.1587], ["O", "8f", 0.1515, 0.2948, 0.6766]], "relaxed_in": "r²SCAN+U (U = 3 eV on W)", "starting_structure": "a calculated one from the Open Quantum Materials Database"}, "values": {"has_imaginary_modes": false, "highest_frequency_cm-1": 885, "optical_frequencies_at_gamma_cm-1": [72, 72, 88, 92, 94, 102, 107, 107, 113, 145, 181, 187, 195, 218, 224, 225, 232, 237, 282, 288, 293, 305, 328, 340, 352, 363, 385, 407, 451, 462, 497, 607, 697, 702, 704, 755, 808, 862, 877], "highest_longitudinal_frequency_at_gamma_cm-1": 878, "frequencies_at_zone_boundary_cm-1": {"q = (1, 0, 0) ≡ (0, 1, 0)": [41, 55, 68, 70, 85, 88, 88, 96, 100, 113, 122, 126, 146, 175, 176, 188, 196, 201, 218, 236, 249, 286, 287, 295, 311, 313, 331, 360, 381, 403, 428, 474, 485, 503, 602, 699, 722, 723, 762, 814, 877, 881], "q = (1/2, 1/2, 0)": [46, 56, 69, 77, 79, 86, 89, 96, 104, 110, 116, 126, 163, 166, 181, 189, 210, 211, 217, 231, 246, 276, 289, 311, 318, 321, 338, 360, 361, 389, 425, 456, 469, 499, 628, 696, 711, 711, 792, 819, 877, 879], "q = (1, 0, 1/2)": [50, 50, 73, 73, 81, 81, 103, 103, 114, 114, 124, 124, 144, 144, 201, 201, 220, 220, 233, 233, 268, 268, 286, 286, 316, 316, 335, 335, 385, 385, 438, 438, 503, 503, 651, 651, 723, 723, 798, 798, 876, 876], "q = (1/2, 1/2, 1/2)": [54, 64, 71, 76, 81, 85, 93, 100, 108, 121, 122, 135, 160, 164, 177, 187, 216, 233, 234, 239, 258, 264, 301, 301, 307, 326, 338, 343, 370, 387, 417, 434, 494, 500, 654, 659, 719, 723, 772, 833, 864, 885], "q = (0, 0, 1/2)": [56, 56, 73, 73, 88, 88, 94, 94, 111, 111, 131, 131, 134, 134, 197, 197, 230, 230, 234, 234, 282, 282, 288, 288, 307, 307, 344, 344, 384, 384, 417, 417, 491, 491, 659, 659, 730, 730, 791, 791, 871, 871]}, "dispersion_cm-1": {"(ζ, 0, 0)": {"ζ = 0": [0, 0, 0, 72, 73, 88, 92, 94, 107, 107, 113, 124, 145, 187, 187, 195, 223, 224, 225, 232, 251, 282, 288, 304, 305, 328, 340, 352, 363, 385, 420, 451, 462, 497, 643, 697, 702, 704, 808, 824, 862, 877], "ζ = 1/2*": [49, 51, 70, 77, 83, 84, 91, 96, 105, 107, 117, 127, 158, 169, 185, 186, 207, 214, 218, 238, 241, 275, 289, 313, 316, 320, 337, 358, 361, 392, 428, 452, 469, 499, 632, 698, 703, 716, 795, 819, 874, 878], "ζ = 1": [41, 55, 68, 70, 85, 88, 88, 96, 100, 113, 122, 126, 146, 175, 176, 188, 196, 201, 218, 236, 249, 286, 287, 295, 311, 313, 331, 360, 381, 403, 428, 474, 485, 503, 602, 699, 722, 723, 762, 814, 877, 881]}, "(0, ζ, 0)": {"ζ = 0": [0, 0, 0, 72, 72, 88, 93, 94, 102, 107, 113, 132, 145, 181, 187, 195, 218, 224, 228, 232, 237, 282, 288, 293, 305, 328, 340, 363, 375, 394, 407, 462, 484, 497, 607, 697, 702, 755, 756, 808, 877, 878], "ζ = 1/2*": [36, 41, 56, 61, 74, 87, 92, 95, 106, 110, 112, 136, 144, 174, 181, 196, 201, 210, 222, 238, 246, 283, 289, 292, 308, 321, 334, 361, 380, 400, 418, 468, 485, 500, 604, 701, 702, 747, 757, 812, 878, 879], "ζ = 1": [41, 55, 68, 70, 85, 88, 88, 96, 100, 113, 122, 126, 146, 175, 176, 188, 196, 201, 218, 236, 249, 286, 287, 295, 311, 313, 331, 360, 381, 403, 428, 474, 485, 503, 602, 699, 722, 723, 762, 814, 877, 881]}, "(0, 0, ζ)": {"ζ = 0": [0, 0, 0, 72, 72, 88, 92, 94, 107, 107, 108, 113, 145, 187, 193, 195, 218, 224, 225, 232, 278, 282, 288, 295, 305, 328, 340, 352, 363, 385, 407, 451, 462, 497, 697, 702, 704, 715, 787, 808, 862, 877], "ζ = 1/4*": [50, 53, 69, 73, 81, 82, 97, 98, 104, 107, 123, 124, 152, 165, 185, 189, 206, 222, 227, 236, 269, 273, 300, 305, 321, 321, 328, 360, 367, 380, 410, 429, 476, 498, 669, 684, 716, 731, 785, 803, 866, 874], "ζ = 1/2": [56, 56, 73, 73, 88, 88, 94, 94, 111, 111, 131, 131, 134, 134, 197, 197, 230, 230, 234, 234, 282, 282, 288, 288, 307, 307, 344, 344, 384, 384, 417, 417, 491, 491, 659, 659, 730, 730, 791, 791, 871, 871]}}, "density_of_states": {"bin_width_cm-1": 50, "percent_of_modes": [2, 17, 12, 7, 10, 8, 9, 6, 4, 4, 1, 0, 2, 3, 5, 2, 2, 5]}, "mean_frequency_cm-1": 329, "mean_frequency_by_element_cm-1": {"Zn": 139, "W": 198, "O": 456}, "debye_temperature_of_the_mean_frequency_K": 631, "widest_gap_cm-1": 97, "branch_groups": [{"branches": 34, "range_cm-1": [0, 505], "kinetic_energy_percent": {"O": 48, "Zn": 35, "W": 16}}, {"branches": 6, "range_cm-1": [602, 851], "kinetic_energy_percent": {"O": 93}}, {"branches": 2, "range_cm-1": [862, 885], "kinetic_energy_percent": {"O": 97}}], "zero_point_energy_meV_per_atom": 61.2, "vibrational_free_energy_meV_per_atom": {"50 K": 61, "100 K": 58, "200 K": 45, "298 K": 24, "600 K": -78, "1000 K": -268}, "vibrational_entropy_J_per_K_mol_atoms": {"50 K": 2.6, "100 K": 7.8, "200 K": 17.0, "298 K": 24.2, "600 K": 39.3, "1000 K": 51.5}, "isochoric_heat_capacity_J_per_K_mol_atoms": {"50 K": 4.9, "100 K": 10.2, "200 K": 16.4, "298 K": 19.6, "600 K": 23.2, "1000 K": 24.3}, "isochoric_specific_heat_at_298_K_J_per_g_K": 0.362, "mean_on_site_force_constant_N_per_m": {"Zn": 104, "W": 781, "O": 247}, "rms_displacement_along_one_axis_at_298_K_Å": {"Zn": 0.115, "W": 0.066, "O": 0.09}, "rms_displacement_along_one_axis_at_0_K_Å": {"Zn": 0.05, "W": 0.028, "O": 0.057}, "rms_displacement_by_axis_at_298_K_Å": {"Zn": {"a": 0.12, "b": 0.126, "c": 0.123}, "W": {"a": 0.073, "b": 0.066, "c": 0.06}, "O": {"a": 0.093, "b": 0.089, "c": 0.088}}}, "ground_state": {"method": "r²SCAN+U", "program": "dft", "energy_above_hull_meV_per_atom": 133, "magnetic_order": "none"}, "notes_on_the_results": {"notes": ["The zone's boundary is listed only where a wave doubles the cell. The softest mode there has 82% of its kinetic energy on Zn and 13% on W. Zn moves furthest.", "The remaining notes are on the crystal's structure and ground state.", "The lowest calculated mixture of competing phases rests on the fitted energy of W, with which that metal's compounds are usually off by 0.1 eV for each of its atoms, and seldom by over 0.3. Alloys and other metal-rich compounds of W are left out in r²SCAN+U, and one of them might lower the mixture."]}, "run_times": {"this_property": ["r²SCAN+U single point (14 atoms, 192 k-points): 23 s on 4 vCPUs (AMD EPYC).", "r²SCAN+U single point, 100 runs: from 14 s (14 atoms, 192 k-points) to 42 s (28 atoms, 96 k-points) on 16 vCPUs, summing to 50 min.", "r²SCAN+U DFPT permittivity and Born charges with their ground state (14 atoms, 80 k-points, 640-point k-mesh for the field's response in a reduced basis): 5.5 min on 16 vCPUs (AMD EPYC).", "phonopy, phonon spectrum and thermal properties from given force constants (14 atoms): 4 s on 4 vCPUs (AMD EPYC).", "phonopy, phonon density of states from given force constants (14 atoms): 2 s on 4 vCPUs (AMD EPYC).", "phonopy, phonon dispersion from given force constants (14 atoms): 1 s on 4 vCPUs (AMD EPYC).", "Together these used 15 vCPU-hours."]}}